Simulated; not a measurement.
{"formula": "MgPt3B", "space_group": "C2", "property": "Bader charges", "method": {"name": "r²SCAN, with Bader's analysis of the density", "program": "our DFT code", "known_error": "In our tests on over 100 crystals, our DFT code's and VASP's mean charges of an element differed by 0.01 e in the median, and by about 0.3 e at most, in perchlorates, where our DFT code's match a calculation with all the electrons."}, "notes": ["Sites are numbered by element in the order of the structure's list, and are given only where an element's atoms differ by 0.05 e or more.", "A Bader charge is not an oxidation state: in a salt it's usually smaller, and in an alloy it also counts how the atoms share the space.", "Our own script averages the atoms' charges, and gives any maximum of the density on a bond between two like atoms of a non-metal or metalloid to those atoms.", "Electrons between the atoms, as in an electride, count as an atom's unless the density has a maximum there.", "The values leave out spin–orbit coupling."], "caution": "The crystal's structure or ground state is in some doubt; see the notes after the results.", "structure": {"cell": {"a": 7.861, "b": 7.867, "c": 4.617, "beta": 100.4}, "sites": [["Mg", "2a", 0, 0, 0], ["Mg", "2a", 0, 0.4256, 0], ["Pt", "2b", 0, 0.2542, 0.5], ["Pt", "2b", 0, 0.6206, 0.5], ["Pt", "4c", 0.1858, 0.9347, 0.554], ["Pt", "4c", 0.2091, 0.7068, 0.0532], ["B", "4c", 0.2307, 0.1746, 0.3603]], "relaxed_in": "r²SCAN", "starting_structure": "a calculated one from the Alexandria database"}, "values": {"mean_charges_e": {"Mg": 1.66, "Pt": -0.67, "B": 0.35}, "charges_of_unlike_sites_e": {"Pt1": -0.77, "Pt2": -0.5, "Pt3": -0.62, "Pt4": -0.76}, "mean_basin_volumes_Å3": {"Mg": 5.2, "Pt": 19.5, "B": 6.3}}, "ground_state": {"method": "r²SCAN", "program": "our DFT code", "energy_above_hull_meV_per_atom": 29, "magnetic_order": "none"}, "notes_on_the_results": {"notes": ["The remaining notes are on the crystal's structure and ground state.", "Another structure of this formula, one from OQMD in space group R-3m, lies 5 meV per atom below the crystal."]}, "run_times": {"this_property": ["Our DFT code, r²SCAN single point with Bader charges (10 atoms, 726 k-points): 39 s on 16 vCPUs (Intel Xeon)."]}}